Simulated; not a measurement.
{"formula": "C10H10N4S", "space_group": "P-1", "property": "spin–orbit splittings at the band edges", "method": {"name": "r²SCAN with spin–orbit coupling", "program": "dft", "known_error": "In our tests on 11 semiconductors with no atom heavier than tellurium, r²SCAN's split-off energies were typically 5% under the measured ones (in Carrier and Wei, arXiv:cond-mat/0403409), while its gaps are usually too narrow, and its spin splittings have had only one test against measurement (Sakano et al., arXiv:1205.3005)."}, "notes": ["The bands, and so the gap, were made self-consistent with spin–orbit coupling, with no atom moved.", "The crystal has an inversion, which with time reversal keeps every level twofold, so no band's spins are split.", "Coordinates of k are in the reciprocal axes of the conventional cell.", "The remaining notes are on the crystal's structure and ground state.", "In a crystal of molecules, the gap in r²SCAN+rVV10 was typically 35 to 45% narrower than by G₀W₀ in our tests."], "structure": {"cell": {"a": 6.784, "b": 7.283, "c": 10.751, "alpha": 77.65, "beta": 87.13, "gamma": 70.26}, "sites": [["C", "2i", 0.0225, 0.2489, -0.0021], ["C", "2i", 0.0248, 0.5432, 0.2137], ["C", "2i", 0.0717, 0.8317, 0.8886], ["C", "2i", 0.0948, 0.8175, 0.4009], ["C", "2i", 0.109, 0.6215, 0.1031], ["C", "2i", 0.1909, 0.4067, 0.7753], ["C", "2i", 0.24, 0.2001, 0.9866], ["C", "2i", 0.2403, 0.9919, 0.6436], ["C", "2i", 0.3233, 0.7359, 0.387], ["C", "2i", 0.323, 0.278, 0.8758], ["H", "2i", 0.1254, 0.4412, 0.2919], ["H", "2i", 0.2417, 0.7868, 0.8865], ["H", "2i", 0.2538, 0.4709, 0.6887], ["H", "2i", 0.2777, 0.5807, 0.0939], ["H", "2i", 0.3262, 0.1343, 0.4659], ["H", "2i", 0.3414, 0.1037, 0.0662], ["H", "2i", 0.363, 0.6249, 0.3272], ["H", "2i", 0.3845, 0.8543, 0.3424], ["H", "2i", 0.3955, 0.6652, 0.4811], ["H", "2i", 0.4916, 0.2385, 0.8676], ["N", "2i", 0.0094, 0.2388, 0.5022], ["N", "2i", 0.0383, 0.0331, 0.6893], ["N", "2i", 0.0476, 0.0461, 0.2038], ["N", "2i", 0.2128, 0.1233, 0.5319], ["S", "2i", 0.4687, 0.8206, 0.704]], "relaxed_in": "r²SCAN+rVV10", "starting_structure": "a measured one from the Crystallography Open Database"}, "values": {"r²SCAN_gap_without_the_coupling_eV": 2.36, "r²SCAN_gap_with_the_coupling_eV": 2.36, "valence_top_at": "near k = (0.42, 0.58, 0.08)", "conduction_bottom_at": "zone-boundary point k = (0.5, 0, 0)", "valence_spin_splitting_meV": 0, "valence_spin_splitting_coefficient_α_eV_Å": 0, "conduction_spin_splitting_meV": 0, "conduction_spin_splitting_coefficient_α_eV_Å": 0}, "ground_state": {"method": "r²SCAN+rVV10", "program": "dft", "energy_above_hull_meV_per_atom": 248, "magnetic_order": "none"}, "notes_on_the_results": {"notes": ["Without the coupling, neither edge is a threefold level that lies clear of the other bands, so no split-off energy is given.", "The remaining notes are on the crystal's structure and ground state.", "Its volume ends 7% smaller than in the measured structure from which it began. The calculation leaves out thermal and zero-point expansion."]}, "run_times": {"this_property": ["r²SCAN single point, 2 runs (50 atoms): 6 s (24 k-points) and 17 s (90 k-points) on 16 vCPUs (AMD EPYC).", "r²SCAN single point with band energies, 3 runs (50 atoms, 24 k-points): from 10 s (bands at 30 k-points) to 27 s (bands at 111 k-points) on 16 vCPUs (AMD EPYC), summing to 50 s.", "r²SCAN+SOC single point with band energies (50 atoms, 24 k-points, with a search for the band edges over many further k-points): 17 s on 16 vCPUs (AMD EPYC).", "Together these used 24 vCPU-minutes."]}}